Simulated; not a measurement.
{"material": "amorphous Al₀.₉Si₀.₁O₁.₃₃N₀.₁₅ on GaN", "family": "amorphous insulators on GaN and silicon carbide", "design": {"channel": "GaN", "host": "Al", "guest": "Si", "share": 0.1, "nitrogen": 0.1}, "what": "one periodic stack of amorphous Al₀.₉Si₀.₁O₁.₃₃N₀.₁₅ and GaN(0001), with two interfaces", "formula": "Al46Ga120H18N128O76Si5", "method": "Quenched from the melt with the learned potential PET-MAD, and partly relaxed in r²SCAN with the channel's inner planes held. The barriers use this stack's line-up, HSE06 edges for the channel, and dielectric-dependent PBE0 edges for the vibrating glass. The channel is two mirrored halves, whose backs are capped with hydrogen and face each other across a gap.", "check_against_measurements": {"summary": "Barriers for holes were compared with 18 photoemission values from three groups, mostly of simple oxides on GaN. A change of insulator within one group's values was 0.63 eV off, against 1.03 eV for predicting no change, but among the metal oxides alone it was hardly better than predicting no change. Barriers for electrons failed the same check (1.6 eV off, no better than no change), and oxynitrides, the interface's own dipole and the other properties are unchecked.", "properties": {"barrier for holes": {"bar": "missed, with an error in a change of 0.63 eV, where 0.5 was allowed and predicting no change gives 1.03", "least_change_taken_as_resolved": "0.65 eV"}}, "failed": {"barrier for electrons": "an error in a change of 1.63 eV, against a bar of 0.50 and 1.60 for predicting no change"}}, "known_limit": "Against 12 measured cases on GaN and SiC, ten of this method's conduction edges were within about 0.8 eV, as often high as low. MgO's was about 3 eV too low, and that of an oxide of Al and Ti 1.5 eV too high. So a change in the barrier for electrons between insulators was no better than predicting none.", "caveats": ["By our own rule, a cell is partly crystallised if its cations' strongest Bragg peak is over half a perfect crystal's. Glassy ones have 0.15 to 0.4 of it, and some lie between.", "The hybrid's gaps of these glasses can miss those of real films by about 2 eV either way. Silica's is 9.9 eV against a measured 8.9 (Afanas'ev and Stesmans, 2000), and MgO's barriers on GaN are 2.3 eV for holes and 0.1 for electrons, against a measured 1.2 and 2.8 (Supardan and colleagues, 2019)."], "against_photoemission": "This very pair wasn't compared. In the check's Al₂O₃ on GaN, the insulator's conduction edge over the channel's valence edge is 0.13 eV above the median of 3 series of measurements (whose values span 0.8 eV), and the barrier for holes is within 0.1 eV of the median of 2 series of measurements (whose values span 0.8 eV). Nitrogen moves the valence edge, and this design may miss by another amount.", "quench_ps": 13.8, "partly_crystallised": false, "strongest_bragg_peak_of_the_cations": 0.216, "barriers_ev": {"electrons": 2.744, "holes": 0.682}, "r2scan_gap_at_one_k_point_ev": 0.686, "largest_force_left_ev_angstrom": 0.054, "structure_from_learned_potential": {"lattice_angstrom": [[9.567, 5.524, 0.0], [-9.567, 5.524, 0.0], [0.0, 0.0, 45.675]], "sites_fractional": [["Ga", 0.9956, 0.4988, 0.6115], ["Ga", 0.1637, 0.8357, 0.6144], ["Ga", 0.9932, 0.9993, 0.6132], ["Ga", 0.1667, 0.328, 0.6183], ["Ga", 0.325, 0.6632, 0.618], ["Ga", 0.3295, 0.1619, 0.6124], ["Ga", 0.4941, 0.4959, 0.614], ["Ga", 0.6672, 0.8337, 0.6145], ["Ga", 0.5013, 0.0026, 0.6133], ["Ga", 0.6631, 0.3282, 0.6133], ["Ga", 0.826, 0.6644, 0.6115], ["Ga", 0.8312, 0.1666, 0.6123], ["N", 0.1652, 0.6664, 0.6004], ["N", 0.3326, 0.9984, 0.599], ["N", 0.1644, 0.1642, 0.6002], ["N", 0.3278, 0.4995, 0.6025], ["N", 0.4948, 0.8287, 0.603], ["N", 0.4965, 0.331, 0.5998], ["N", 0.6578, 0.6639, 0.5997], ["N", 0.8279, 0.9988, 0.5987], ["N", 0.6656, 0.166, 0.5985], ["N", 0.8277, 0.4971, 0.5988], ["N", 0.9946, 0.8323, 0.6002], ["N", 0.0026, 0.3329, 0.6014], ["Ga", 0.1677, 0.6673, 0.5577], ["Ga", 0.3333, 0.9998, 0.5569], ["Ga", 0.1665, 0.167, 0.5576], ["Ga", 0.3318, 0.5, 0.5587], ["Ga", 0.4989, 0.832, 0.5585], ["Ga", 0.4998, 0.3332, 0.5572], ["Ga", 0.665, 0.6663, 0.5571], ["Ga", 0.8325, 0.9996, 0.5568], ["Ga", 0.6665, 0.1667, 0.5565], ["Ga", 0.8324, 0.4993, 0.5566], ["Ga", 0.0, 0.8337, 0.5573], ["Ga", 0.0013, 0.333, 0.5578], ["N", 0.0, 0.5, 0.5434], ["N", 0.1667, 0.8333, 0.5434], ["N", 0.0, 0.0, 0.5434], ["N", 0.1667, 0.3333, 0.5434], ["N", 0.3333, 0.6667, 0.5434], ["N", 0.3333, 0.1667, 0.5434], ["N", 0.5, 0.5, 0.5434], ["N", 0.6667, 0.8333, 0.5434], ["N", 0.5, 0.0, 0.5434], ["N", 0.6667, 0.3333, 0.5434], ["N", 0.8333, 0.6667, 0.5434], ["N", 0.8333, 0.1667, 0.5434], ["Ga", 0.0, 0.5, 0.5006], ["Ga", 0.1667, 0.8333, 0.5006], ["Ga", 0.0, 0.0, 0.5006], ["Ga", 0.1667, 0.3333, 0.5006], ["Ga", 0.3333, 0.6667, 0.5006], ["Ga", 0.3333, 0.1667, 0.5006], ["Ga", 0.5, 0.5, 0.5006], ["Ga", 0.6667, 0.8333, 0.5006], ["Ga", 0.5, 0.0, 0.5006], ["Ga", 0.6667, 0.3333, 0.5006], ["Ga", 0.8333, 0.6667, 0.5006], ["Ga", 0.8333, 0.1667, 0.5006], ["N", 0.1667, 0.6667, 0.4865], ["N", 0.3333, 1.0, 0.4865], ["N", 0.1667, 0.1667, 0.4865], ["N", 0.3333, 0.5, 0.4865], ["N", 0.5, 0.8333, 0.4865], ["N", 0.5, 0.3333, 0.4865], ["N", 0.6667, 0.6667, 0.4865], ["N", 0.8333, 1.0, 0.4865], ["N", 0.6667, 0.1667, 0.4865], ["N", 0.8333, 0.5, 0.4865], ["N", 0.0, 0.8333, 0.4865], ["N", 1.0, 0.3333, 0.4865], ["Ga", 0.1667, 0.6667, 0.4437], ["Ga", 0.3333, 1.0, 0.4437], ["Ga", 0.1667, 0.1667, 0.4437], ["Ga", 0.3333, 0.5, 0.4437], ["Ga", 0.5, 0.8333, 0.4437], ["Ga", 0.5, 0.3333, 0.4437], ["Ga", 0.6667, 0.6667, 0.4437], ["Ga", 0.8333, 1.0, 0.4437], ["Ga", 0.6667, 0.1667, 0.4437], ["Ga", 0.8333, 0.5, 0.4437], ["Ga", 0.0, 0.8333, 0.4437], ["Ga", 1.0, 0.3333, 0.4437], ["N", 0.0, 0.5, 0.4297], ["N", 0.1667, 0.8333, 0.4297], ["N", 0.0, 0.0, 0.4297], ["N", 0.1667, 0.3333, 0.4297], ["N", 0.3333, 0.6667, 0.4297], ["N", 0.3333, 0.1667, 0.4297], ["N", 0.5, 0.5, 0.4297], ["N", 0.6667, 0.8333, 0.4297], ["N", 0.5, 0.0, 0.4297], ["N", 0.6667, 0.3333, 0.4297], ["N", 0.8333, 0.6667, 0.4297], ["N", 0.8333, 0.1667, 0.4297], ["Ga", 0.0, 0.5, 0.3868], ["Ga", 0.1667, 0.8333, 0.3868], ["Ga", 0.0, 0.0, 0.3868], ["Ga", 0.1667, 0.3333, 0.3868], ["Ga", 0.3333, 0.6667, 0.3868], ["Ga", 0.3333, 0.1667, 0.3868], ["Ga", 0.5, 0.5, 0.3868], ["Ga", 0.6667, 0.8333, 0.3868], ["Ga", 0.5, 0.0, 0.3868], ["Ga", 0.6667, 0.3333, 0.3868], ["Ga", 0.8333, 0.6667, 0.3868], ["Ga", 0.8333, 0.1667, 0.3868], ["N", 0.1667, 0.6667, 0.3728], ["N", 0.3333, 1.0, 0.3728], ["N", 0.1667, 0.1667, 0.3728], ["N", 0.3333, 0.5, 0.3728], ["N", 0.5, 0.8333, 0.3728], ["N", 0.5, 0.3333, 0.3728], ["N", 0.6667, 0.6667, 0.3728], ["N", 0.8333, 1.0, 0.3728], ["N", 0.6667, 0.1667, 0.3728], ["N", 0.8333, 0.5, 0.3728], ["N", 0.0, 0.8333, 0.3728], ["N", 1.0, 0.3333, 0.3728], ["H", 0.3333, 1.0, 0.3505], ["H", 0.1667, 0.1667, 0.3505], ["H", 0.3333, 0.5, 0.3505], ["H", 0.5, 0.8333, 0.3505], ["H", 0.6667, 0.6667, 0.3505], ["H", 0.6667, 0.1667, 0.3505], ["H", 0.8333, 0.5, 0.3505], ["H", 0.0, 0.8333, 0.3505], ["H", 1.0, 0.3333, 0.3505], ["Ga", 0.0018, 0.4959, 0.9973], ["Ga", 0.1786, 0.8385, 0.9973], ["Ga", 0.0055, 0.0037, 0.0004], ["Ga", 0.1726, 0.3318, 0.9998], ["Ga", 0.334, 0.661, 0.9978], ["Ga", 0.3413, 0.1696, 0.0011], ["Ga", 0.5047, 0.5002, 0.002], ["Ga", 0.6732, 0.8315, 0.0008], ["Ga", 0.5046, 0.0014, 0.0015], ["Ga", 0.6706, 0.3322, 0.0012], ["Ga", 0.8336, 0.6728, 0.0047], ["Ga", 0.8375, 0.1662, 0.0021], ["N", 0.167, 0.665, 0.0116], ["N", 0.3368, 0.0021, 0.015], ["N", 0.1728, 0.1672, 0.0146], ["N", 0.337, 0.4986, 0.0142], ["N", 0.5015, 0.8291, 0.0129], ["N", 0.507, 0.3344, 0.0151], ["N", 0.6672, 0.6643, 0.017], ["N", 0.8392, 0.0022, 0.0155], ["N", 0.6722, 0.1685, 0.0152], ["N", 0.8388, 0.5041, 0.0123], ["N", 0.0075, 0.8355, 0.0121], ["N", 0.0057, 0.3347, 0.0139], ["Ga", 0.1668, 0.6665, 0.0555], ["Ga", 0.3335, 0.0003, 0.0571], ["Ga", 0.1676, 0.1673, 0.057], ["Ga", 0.3335, 0.5001, 0.0568], ["Ga", 0.4997, 0.832, 0.0562], ["Ga", 0.5006, 0.3332, 0.0575], ["Ga", 0.666, 0.6665, 0.0587], ["Ga", 0.8341, 0.0003, 0.0575], ["Ga", 0.6672, 0.1665, 0.0575], ["Ga", 0.8346, 0.4997, 0.0568], ["Ga", 0.0028, 0.8351, 0.0567], ["Ga", 0.0012, 0.3338, 0.0567], ["N", 0.0, 0.5, 0.0709], ["N", 0.1667, 0.8333, 0.0709], ["N", 0.0, 0.0, 0.0709], ["N", 0.1667, 0.3333, 0.0709], ["N", 0.3333, 0.6667, 0.0709], ["N", 0.3333, 0.1667, 0.0709], ["N", 0.5, 0.5, 0.0709], ["N", 0.6667, 0.8333, 0.0709], ["N", 0.5, 0.0, 0.0709], ["N", 0.6667, 0.3333, 0.0709], ["N", 0.8333, 0.6667, 0.0709], ["N", 0.8333, 0.1667, 0.0709], ["Ga", 0.0, 0.5, 0.1137], ["Ga", 0.1667, 0.8333, 0.1137], ["Ga", 0.0, 0.0, 0.1137], ["Ga", 0.1667, 0.3333, 0.1137], ["Ga", 0.3333, 0.6667, 0.1137], ["Ga", 0.3333, 0.1667, 0.1137], ["Ga", 0.5, 0.5, 0.1137], ["Ga", 0.6667, 0.8333, 0.1137], ["Ga", 0.5, 0.0, 0.1137], ["Ga", 0.6667, 0.3333, 0.1137], ["Ga", 0.8333, 0.6667, 0.1137], ["Ga", 0.8333, 0.1667, 0.1137], ["N", 0.1667, 0.6667, 0.1277], ["N", 0.3333, 1.0, 0.1277], ["N", 0.1667, 0.1667, 0.1277], ["N", 0.3333, 0.5, 0.1277], ["N", 0.5, 0.8333, 0.1277], ["N", 0.5, 0.3333, 0.1277], ["N", 0.6667, 0.6667, 0.1277], ["N", 0.8333, 1.0, 0.1277], ["N", 0.6667, 0.1667, 0.1277], ["N", 0.8333, 0.5, 0.1277], ["N", 0.0, 0.8333, 0.1277], ["N", 1.0, 0.3333, 0.1277], ["Ga", 0.1667, 0.6667, 0.1706], ["Ga", 0.3333, 1.0, 0.1706], ["Ga", 0.1667, 0.1667, 0.1706], ["Ga", 0.3333, 0.5, 0.1706], ["Ga", 0.5, 0.8333, 0.1706], ["Ga", 0.5, 0.3333, 0.1706], ["Ga", 0.6667, 0.6667, 0.1706], ["Ga", 0.8333, 1.0, 0.1706], ["Ga", 0.6667, 0.1667, 0.1706], ["Ga", 0.8333, 0.5, 0.1706], ["Ga", 0.0, 0.8333, 0.1706], ["Ga", 1.0, 0.3333, 0.1706], ["N", 0.0, 0.5, 0.1846], ["N", 0.1667, 0.8333, 0.1846], ["N", 0.0, 0.0, 0.1846], ["N", 0.1667, 0.3333, 0.1846], ["N", 0.3333, 0.6667, 0.1846], ["N", 0.3333, 0.1667, 0.1846], ["N", 0.5, 0.5, 0.1846], ["N", 0.6667, 0.8333, 0.1846], ["N", 0.5, 0.0, 0.1846], ["N", 0.6667, 0.3333, 0.1846], ["N", 0.8333, 0.6667, 0.1846], ["N", 0.8333, 0.1667, 0.1846], ["Ga", 0.0, 0.5, 0.2274], ["Ga", 0.1667, 0.8333, 0.2274], ["Ga", 0.0, 0.0, 0.2274], ["Ga", 0.1667, 0.3333, 0.2274], ["Ga", 0.3333, 0.6667, 0.2274], ["Ga", 0.3333, 0.1667, 0.2274], ["Ga", 0.5, 0.5, 0.2274], ["Ga", 0.6667, 0.8333, 0.2274], ["Ga", 0.5, 0.0, 0.2274], ["Ga", 0.6667, 0.3333, 0.2274], ["Ga", 0.8333, 0.6667, 0.2274], ["Ga", 0.8333, 0.1667, 0.2274], ["N", 0.1667, 0.6667, 0.2415], ["N", 0.3333, 1.0, 0.2415], ["N", 0.1667, 0.1667, 0.2415], ["N", 0.3333, 0.5, 0.2415], ["N", 0.5, 0.8333, 0.2415], ["N", 0.5, 0.3333, 0.2415], ["N", 0.6667, 0.6667, 0.2415], ["N", 0.8333, 1.0, 0.2415], ["N", 0.6667, 0.1667, 0.2415], ["N", 0.8333, 0.5, 0.2415], ["N", 0.0, 0.8333, 0.2415], ["N", 1.0, 0.3333, 0.2415], ["H", 0.3333, 1.0, 0.2638], ["H", 0.1667, 0.1667, 0.2638], ["H", 0.3333, 0.5, 0.2638], ["H", 0.5, 0.8333, 0.2638], ["H", 0.6667, 0.6667, 0.2638], ["H", 0.6667, 0.1667, 0.2638], ["H", 0.8333, 0.5, 0.2638], ["H", 0.0, 0.8333, 0.2638], ["H", 1.0, 0.3333, 0.2638], ["Al", 0.6599, 0.6741, 0.9407], ["Al", 0.0306, 0.4754, 0.7775], ["O", 0.3964, 0.8395, 0.9203], ["O", 0.1473, 0.0563, 0.7016], ["Si", 0.7905, 0.413, 0.7239], ["Al", 0.391, 0.1951, 0.8897], ["Al", 0.3947, 0.1451, 0.8344], ["Al", 0.8036, 0.2914, 0.9435], ["O", 0.1537, 0.193, 0.7528], ["Al", 0.1316, 0.6743, 0.6671], ["Al", 0.5161, 0.9261, 0.7145], ["O", 0.6474, 0.5647, 0.8539], ["Al", 0.8221, 0.7947, 0.7688], ["Al", 0.497, 0.3105, 0.6661], ["Si", 0.996, 0.7951, 0.8017], ["O", 0.1515, 0.6534, 0.7648], ["O", 0.3019, 0.6106, 0.9588], ["O", 0.1856, 0.3075, 0.6576], ["O", 0.1747, 0.4341, 0.7723], ["O", 0.511, 0.1328, 0.8676], ["O", 0.388, 0.9809, 0.704], ["Al", 0.816, 0.4995, 0.6649], ["Al", 0.0377, 0.6627, 0.7384], ["Al", 0.9791, 0.1205, 0.7387], ["Al", 0.4429, 0.4871, 0.6914], ["O", 0.5101, 0.0346, 0.6535], ["O", 0.6779, 0.2276, 0.7728], ["O", 0.7122, 0.8459, 0.6542], ["Al", 0.8474, 0.9995, 0.9496], ["O", 0.2607, 0.0441, 0.8595], ["Al", 0.39, 0.6792, 0.9234], ["O", 0.2354, 0.5484, 0.908], ["Al", 0.335, 0.7525, 0.762], ["N", 0.5529, 0.6895, 0.9098], ["O", 0.8594, 0.8261, 0.8076], ["N", 0.1825, 0.8454, 0.6548], ["O", 0.7658, 0.3267, 0.8432], ["O", 0.6014, 0.9742, 0.8783], ["Al", 0.1392, 0.4454, 0.94], ["O", 0.7614, 0.2309, 0.9071], ["Al", 0.738, 0.1654, 0.7441], ["O", 0.4151, 0.1547, 0.7493], ["O", 0.341, 0.9149, 0.7652], ["O", 0.3927, 0.0514, 0.9137], ["O", 0.755, 0.8316, 0.8624], ["Al", 0.7327, 0.7228, 0.6759], ["Al", 0.4941, 0.3323, 0.7409], ["O", 0.6792, 0.4355, 0.7453], ["O", 0.4615, 0.341, 0.7028], ["Al", 0.7542, 0.5327, 0.779], ["O", 0.8246, 0.1499, 0.9609], ["Al", 0.6071, 0.5436, 0.8927], ["N", 0.6652, 0.3263, 0.6557], ["Si", 0.1254, 0.013, 0.8803], ["O", 0.28, 0.6422, 0.6608], ["Al", 0.6914, 0.1747, 0.8686], ["O", 0.8665, 0.1733, 0.8612], ["O", 0.8187, 0.0002, 0.9122], ["Al", 0.1901, 0.1775, 0.9429], ["O", 0.0882, 0.2141, 0.8099], ["O", 0.1123, 0.8514, 0.7286], ["O", 0.5155, 0.1222, 0.8117], ["O", 0.9282, 0.9384, 0.7439], ["O", 0.0704, 0.474, 0.8154], ["Al", 0.9349, 0.4951, 0.8341], ["O", 0.858, 0.4575, 0.7961], ["O", 0.9744, 0.0301, 0.6519], ["O", 0.7841, 0.6304, 0.6513], ["N", 0.208, 0.1414, 0.9059], ["Al", 0.3412, 0.9929, 0.6671], ["O", 0.9796, 0.4383, 0.9569], ["N", 0.9695, 0.6983, 0.8335], ["O", 0.9338, 0.4668, 0.7433], ["Al", 0.8093, 0.7355, 0.8444], ["Al", 0.6711, 0.8651, 0.8892], ["O", 0.1785, 0.326, 0.9587], ["Si", 0.0162, 0.9136, 0.7149], ["O", 0.118, 0.9518, 0.7937], ["Al", 0.676, 0.1663, 0.6737], ["O", 0.2829, 0.8117, 0.8659], ["Al", 0.1724, 0.1328, 0.7918], ["N", 0.7399, 0.8258, 0.9642], ["Al", 0.2763, 0.6162, 0.7005], ["Al", 0.0214, 0.1855, 0.8461], ["O", 0.889, 0.8193, 0.6948], ["Al", 0.5313, 0.3545, 0.9462], ["Al", 0.6828, 0.2953, 0.8081], ["O", 0.4323, 0.3016, 0.856], ["O", 0.2866, 0.4655, 0.7105], ["Al", 0.2478, 0.3771, 0.7465], ["O", 0.3928, 0.7514, 0.7233], ["O", 0.0243, 0.0462, 0.8607], ["O", 0.9802, 0.5322, 0.6514], ["O", 0.5082, 0.3626, 0.9087], ["O", 0.1276, 0.6362, 0.7048], ["O", 0.503, 0.0226, 0.9626], ["O", 0.6607, 0.6446, 0.7742], ["Al", 0.8827, 0.1702, 0.8991], ["O", 0.2231, 0.8742, 0.9585], ["O", 0.5879, 0.6434, 0.6981], ["Al", 0.5044, 0.4317, 0.8306], ["O", 0.4759, 0.4534, 0.6542], ["O", 0.3496, 0.1532, 0.6543], ["O", 0.6729, 0.3271, 0.9594], ["O", 0.893, 0.1865, 0.7566], ["O", 0.7392, 0.6048, 0.9189], ["O", 0.0298, 0.5473, 0.8693], ["Al", 0.1143, 0.4541, 0.8808], ["Al", 0.0995, 0.1509, 0.6761], ["N", 0.9229, 0.6987, 0.7688], ["O", 0.6184, 0.4198, 0.8043], ["Al", 0.2941, 0.9863, 0.7352], ["O", 0.9567, 0.1233, 0.7003], ["O", 0.3378, 0.2105, 0.805], ["O", 0.3586, 0.2202, 0.9612], ["O", 0.5841, 0.0019, 0.7485], ["O", 0.8093, 0.1575, 0.6523], ["O", 0.5533, 0.5122, 0.9628], ["O", 0.3926, 0.4875, 0.8138], ["O", 0.845, 0.5449, 0.7017], ["O", 0.4413, 0.7095, 0.7798], ["O", 0.4218, 0.432, 0.7556], ["Al", 0.8167, 0.0199, 0.672], ["Al", 0.1038, 0.7424, 0.8664], ["Si", 0.3709, 0.9476, 0.9409], ["Al", 0.194, 0.4092, 0.8142], ["N", 0.7238, 0.2532, 0.7106], ["Al", 0.4814, 0.5805, 0.7809], ["Al", 0.4259, 0.9487, 0.8833], ["O", 0.0527, 0.8459, 0.8868], ["O", 0.0237, 0.0484, 0.9601], ["Al", 0.5009, 0.078, 0.7737], ["O", 0.6653, 0.9993, 0.6929], ["O", 0.1539, 0.3667, 0.854], ["O", 0.0318, 0.3217, 0.9101]]}, "structure_after_r2scan": {"lattice_angstrom": [[9.567, 5.524, 0.0], [-9.567, 5.524, 0.0], [0.0, 0.0, 45.675]], "sites_fractional": [["Ga", 0.9945, 0.4995, 0.6118], ["Ga", 0.163, 0.8361, 0.6144], ["Ga", 0.9921, 0.0002, 0.6136], ["Ga", 0.1658, 0.3285, 0.6185], ["Ga", 0.3238, 0.663, 0.6183], ["Ga", 0.3287, 0.1621, 0.6126], ["Ga", 0.4932, 0.4958, 0.614], ["Ga", 0.6664, 0.8339, 0.6144], ["Ga", 0.5001, 0.0027, 0.6136], ["Ga", 0.662, 0.3284, 0.6136], ["Ga", 0.8248, 0.6646, 0.6118], ["Ga", 0.8298, 0.1665, 0.6126], ["N", 0.1645, 0.6664, 0.6004], ["N", 0.3321, 0.999, 0.599], ["N", 0.1638, 0.1646, 0.6004], ["N", 0.327, 0.4997, 0.6025], ["N", 0.4938, 0.829, 0.603], ["N", 0.4956, 0.331, 0.5997], ["N", 0.6571, 0.6641, 0.5997], ["N", 0.8271, 0.9994, 0.5986], ["N", 0.6644, 0.1662, 0.5985], ["N", 0.8268, 0.4976, 0.5989], ["N", 0.9931, 0.8328, 0.6004], ["N", 0.0014, 0.3335, 0.6016], ["Ga", 0.1677, 0.6673, 0.5578], ["Ga", 0.3333, 1.0, 0.557], ["Ga", 0.1664, 0.167, 0.5578], ["Ga", 0.3316, 0.5001, 0.5588], ["Ga", 0.4987, 0.8321, 0.5587], ["Ga", 0.4997, 0.3331, 0.5573], ["Ga", 0.6649, 0.6664, 0.5572], ["Ga", 0.8325, 0.9998, 0.5569], ["Ga", 0.6664, 0.1667, 0.5567], ["Ga", 0.8322, 0.4994, 0.5567], ["Ga", 0.9997, 0.8338, 0.5576], ["Ga", 0.0012, 0.3331, 0.5581], ["N", 0.0, 0.5, 0.5434], ["N", 0.1667, 0.8333, 0.5434], ["N", 0.0, 0.0, 0.5434], ["N", 0.1667, 0.3333, 0.5434], ["N", 0.3333, 0.6667, 0.5434], ["N", 0.3333, 0.1667, 0.5434], ["N", 0.5, 0.5, 0.5434], ["N", 0.6667, 0.8333, 0.5434], ["N", 0.5, 0.0, 0.5434], ["N", 0.6667, 0.3333, 0.5434], ["N", 0.8333, 0.6667, 0.5434], ["N", 0.8333, 0.1667, 0.5434], ["Ga", 0.0, 0.5, 0.5006], ["Ga", 0.1667, 0.8333, 0.5006], ["Ga", 0.0, 0.0, 0.5006], ["Ga", 0.1667, 0.3333, 0.5006], ["Ga", 0.3333, 0.6667, 0.5006], ["Ga", 0.3333, 0.1667, 0.5006], ["Ga", 0.5, 0.5, 0.5006], ["Ga", 0.6667, 0.8333, 0.5006], ["Ga", 0.5, 0.0, 0.5006], ["Ga", 0.6667, 0.3333, 0.5006], ["Ga", 0.8333, 0.6667, 0.5006], ["Ga", 0.8333, 0.1667, 0.5006], ["N", 0.1667, 0.6667, 0.4865], ["N", 0.3333, 1.0, 0.4865], ["N", 0.1667, 0.1667, 0.4865], ["N", 0.3333, 0.5, 0.4865], ["N", 0.5, 0.8333, 0.4865], ["N", 0.5, 0.3333, 0.4865], ["N", 0.6667, 0.6667, 0.4865], ["N", 0.8333, 1.0, 0.4865], ["N", 0.6667, 0.1667, 0.4865], ["N", 0.8333, 0.5, 0.4865], ["N", 0.0, 0.8333, 0.4865], ["N", 1.0, 0.3333, 0.4865], ["Ga", 0.1667, 0.6667, 0.4437], ["Ga", 0.3333, 1.0, 0.4437], ["Ga", 0.1667, 0.1667, 0.4437], ["Ga", 0.3333, 0.5, 0.4437], ["Ga", 0.5, 0.8333, 0.4437], ["Ga", 0.5, 0.3333, 0.4437], ["Ga", 0.6667, 0.6667, 0.4437], ["Ga", 0.8333, 1.0, 0.4437], ["Ga", 0.6667, 0.1667, 0.4437], ["Ga", 0.8333, 0.5, 0.4437], ["Ga", 0.0, 0.8333, 0.4437], ["Ga", 1.0, 0.3333, 0.4437], ["N", 0.0, 0.5, 0.4297], ["N", 0.1667, 0.8333, 0.4297], ["N", 0.0, 0.0, 0.4297], ["N", 0.1667, 0.3333, 0.4297], ["N", 0.3333, 0.6667, 0.4297], ["N", 0.3333, 0.1667, 0.4297], ["N", 0.5, 0.5, 0.4297], ["N", 0.6667, 0.8333, 0.4297], ["N", 0.5, 0.0, 0.4297], ["N", 0.6667, 0.3333, 0.4297], ["N", 0.8333, 0.6667, 0.4297], ["N", 0.8333, 0.1667, 0.4297], ["Ga", 0.0, 0.5, 0.3868], ["Ga", 0.1667, 0.8333, 0.3868], ["Ga", 0.0, 0.0, 0.3868], ["Ga", 0.1667, 0.3333, 0.3868], ["Ga", 0.3333, 0.6667, 0.3868], ["Ga", 0.3333, 0.1667, 0.3868], ["Ga", 0.5, 0.5, 0.3868], ["Ga", 0.6667, 0.8333, 0.3868], ["Ga", 0.5, 0.0, 0.3868], ["Ga", 0.6667, 0.3333, 0.3868], ["Ga", 0.8333, 0.6667, 0.3868], ["Ga", 0.8333, 0.1667, 0.3868], ["N", 0.1667, 0.6667, 0.3728], ["N", 0.3333, 1.0, 0.3728], ["N", 0.1667, 0.1667, 0.3728], ["N", 0.3333, 0.5, 0.3728], ["N", 0.5, 0.8333, 0.3728], ["N", 0.5, 0.3333, 0.3728], ["N", 0.6667, 0.6667, 0.3728], ["N", 0.8333, 1.0, 0.3728], ["N", 0.6667, 0.1667, 0.3728], ["N", 0.8333, 0.5, 0.3728], ["N", 0.0, 0.8333, 0.3728], ["N", 1.0, 0.3333, 0.3728], ["H", 0.3333, 1.0, 0.3505], ["H", 0.1667, 0.1667, 0.3505], ["H", 0.3333, 0.5, 0.3505], ["H", 0.5, 0.8333, 0.3505], ["H", 0.6667, 0.6667, 0.3505], ["H", 0.6667, 0.1667, 0.3505], ["H", 0.8333, 0.5, 0.3505], ["H", 0.0, 0.8333, 0.3505], ["H", 1.0, 0.3333, 0.3505], ["Ga", 0.0018, 0.4975, 0.9973], ["Ga", 0.1793, 0.8395, 0.9975], ["Ga", 0.0059, 0.0046, 0.0001], ["Ga", 0.1725, 0.333, 0.9995], ["Ga", 0.3337, 0.6616, 0.9976], ["Ga", 0.3413, 0.1712, 0.0007], ["Ga", 0.5054, 0.5018, 0.0017], ["Ga", 0.6738, 0.8322, 0.0003], ["Ga", 0.5048, 0.0028, 0.0011], ["Ga", 0.6706, 0.3337, 0.0009], ["Ga", 0.8332, 0.6751, 0.0034], ["Ga", 0.838, 0.1674, 0.0017], ["N", 0.1674, 0.666, 0.0119], ["N", 0.3378, 0.0041, 0.0149], ["N", 0.1731, 0.1687, 0.0145], ["N", 0.3371, 0.4992, 0.014], ["N", 0.5017, 0.8305, 0.0126], ["N", 0.5073, 0.3356, 0.015], ["N", 0.6674, 0.6655, 0.017], ["N", 0.8396, 0.0034, 0.0153], ["N", 0.6728, 0.1699, 0.0149], ["N", 0.8387, 0.5059, 0.0122], ["N", 0.0079, 0.8367, 0.0121], ["N", 0.006, 0.3358, 0.0138], ["Ga", 0.1668, 0.6665, 0.0554], ["Ga", 0.3336, 0.0007, 0.0569], ["Ga", 0.1677, 0.1675, 0.0568], ["Ga", 0.3335, 0.5, 0.0566], ["Ga", 0.4997, 0.8321, 0.0559], ["Ga", 0.5006, 0.3334, 0.0572], ["Ga", 0.666, 0.6665, 0.0584], ["Ga", 0.8341, 0.0005, 0.0572], ["Ga", 0.6672, 0.1667, 0.0572], ["Ga", 0.8346, 0.5003, 0.0564], ["Ga", 0.0025, 0.835, 0.0564], ["Ga", 0.0013, 0.3338, 0.0565], ["N", 0.0, 0.5, 0.0709], ["N", 0.1667, 0.8333, 0.0709], ["N", 0.0, 0.0, 0.0709], ["N", 0.1667, 0.3333, 0.0709], ["N", 0.3333, 0.6667, 0.0709], ["N", 0.3333, 0.1667, 0.0709], ["N", 0.5, 0.5, 0.0709], ["N", 0.6667, 0.8333, 0.0709], ["N", 0.5, 0.0, 0.0709], ["N", 0.6667, 0.3333, 0.0709], ["N", 0.8333, 0.6667, 0.0709], ["N", 0.8333, 0.1667, 0.0709], ["Ga", 0.0, 0.5, 0.1137], ["Ga", 0.1667, 0.8333, 0.1137], ["Ga", 0.0, 0.0, 0.1137], ["Ga", 0.1667, 0.3333, 0.1137], ["Ga", 0.3333, 0.6667, 0.1137], ["Ga", 0.3333, 0.1667, 0.1137], ["Ga", 0.5, 0.5, 0.1137], ["Ga", 0.6667, 0.8333, 0.1137], ["Ga", 0.5, 0.0, 0.1137], ["Ga", 0.6667, 0.3333, 0.1137], ["Ga", 0.8333, 0.6667, 0.1137], ["Ga", 0.8333, 0.1667, 0.1137], ["N", 0.1667, 0.6667, 0.1277], ["N", 0.3333, 1.0, 0.1277], ["N", 0.1667, 0.1667, 0.1277], ["N", 0.3333, 0.5, 0.1277], ["N", 0.5, 0.8333, 0.1277], ["N", 0.5, 0.3333, 0.1277], ["N", 0.6667, 0.6667, 0.1277], ["N", 0.8333, 1.0, 0.1277], ["N", 0.6667, 0.1667, 0.1277], ["N", 0.8333, 0.5, 0.1277], ["N", 0.0, 0.8333, 0.1277], ["N", 1.0, 0.3333, 0.1277], ["Ga", 0.1667, 0.6667, 0.1706], ["Ga", 0.3333, 1.0, 0.1706], ["Ga", 0.1667, 0.1667, 0.1706], ["Ga", 0.3333, 0.5, 0.1706], ["Ga", 0.5, 0.8333, 0.1706], ["Ga", 0.5, 0.3333, 0.1706], ["Ga", 0.6667, 0.6667, 0.1706], ["Ga", 0.8333, 1.0, 0.1706], ["Ga", 0.6667, 0.1667, 0.1706], ["Ga", 0.8333, 0.5, 0.1706], ["Ga", 0.0, 0.8333, 0.1706], ["Ga", 1.0, 0.3333, 0.1706], ["N", 0.0, 0.5, 0.1846], ["N", 0.1667, 0.8333, 0.1846], ["N", 0.0, 0.0, 0.1846], ["N", 0.1667, 0.3333, 0.1846], ["N", 0.3333, 0.6667, 0.1846], ["N", 0.3333, 0.1667, 0.1846], ["N", 0.5, 0.5, 0.1846], ["N", 0.6667, 0.8333, 0.1846], ["N", 0.5, 0.0, 0.1846], ["N", 0.6667, 0.3333, 0.1846], ["N", 0.8333, 0.6667, 0.1846], ["N", 0.8333, 0.1667, 0.1846], ["Ga", 0.0, 0.5, 0.2274], ["Ga", 0.1667, 0.8333, 0.2274], ["Ga", 0.0, 0.0, 0.2274], ["Ga", 0.1667, 0.3333, 0.2274], ["Ga", 0.3333, 0.6667, 0.2274], ["Ga", 0.3333, 0.1667, 0.2274], ["Ga", 0.5, 0.5, 0.2274], ["Ga", 0.6667, 0.8333, 0.2274], ["Ga", 0.5, 0.0, 0.2274], ["Ga", 0.6667, 0.3333, 0.2274], ["Ga", 0.8333, 0.6667, 0.2274], ["Ga", 0.8333, 0.1667, 0.2274], ["N", 0.1667, 0.6667, 0.2415], ["N", 0.3333, 1.0, 0.2415], ["N", 0.1667, 0.1667, 0.2415], ["N", 0.3333, 0.5, 0.2415], ["N", 0.5, 0.8333, 0.2415], ["N", 0.5, 0.3333, 0.2415], ["N", 0.6667, 0.6667, 0.2415], ["N", 0.8333, 1.0, 0.2415], ["N", 0.6667, 0.1667, 0.2415], ["N", 0.8333, 0.5, 0.2415], ["N", 0.0, 0.8333, 0.2415], ["N", 1.0, 0.3333, 0.2415], ["H", 0.3333, 1.0, 0.2638], ["H", 0.1667, 0.1667, 0.2638], ["H", 0.3333, 0.5, 0.2638], ["H", 0.5, 0.8333, 0.2638], ["H", 0.6667, 0.6667, 0.2638], ["H", 0.6667, 0.1667, 0.2638], ["H", 0.8333, 0.5, 0.2638], ["H", 0.0, 0.8333, 0.2638], ["H", 1.0, 0.3333, 0.2638], ["Al", 0.6596, 0.6747, 0.94], ["Al", 0.0259, 0.48, 0.7779], ["O", 0.3949, 0.8391, 0.9202], ["O", 0.1407, 0.0566, 0.7016], ["Si", 0.7851, 0.4129, 0.7243], ["Al", 0.3866, 0.1958, 0.8895], ["Al", 0.3893, 0.1474, 0.8342], ["Al", 0.8023, 0.2924, 0.9433], ["O", 0.1477, 0.1935, 0.7527], ["Al", 0.1282, 0.675, 0.6673], ["Al", 0.5104, 0.9267, 0.7147], ["O", 0.641, 0.5657, 0.8534], ["Al", 0.8145, 0.7945, 0.7686], ["Al", 0.4945, 0.3107, 0.6666], ["Si", 0.9889, 0.7957, 0.8014], ["O", 0.1455, 0.6565, 0.7649], ["O", 0.2995, 0.6109, 0.9587], ["O", 0.1823, 0.3086, 0.6577], ["O", 0.1667, 0.4347, 0.7723], ["O", 0.5062, 0.1346, 0.8678], ["O", 0.3833, 0.983, 0.7042], ["Al", 0.8132, 0.4994, 0.6655], ["Al", 0.0311, 0.6636, 0.7385], ["Al", 0.9727, 0.1195, 0.739], ["Al", 0.4345, 0.4851, 0.6909], ["O", 0.5066, 0.0348, 0.6536], ["O", 0.6731, 0.229, 0.7729], ["O", 0.7089, 0.8453, 0.6541], ["Al", 0.8481, 0.9998, 0.949], ["O", 0.2561, 0.0459, 0.8593], ["Al", 0.3871, 0.6784, 0.9231], ["O", 0.2322, 0.5479, 0.9078], ["Al", 0.3287, 0.7549, 0.7624], ["N", 0.5498, 0.689, 0.9096], ["O", 0.8498, 0.8233, 0.8074], ["N", 0.1806, 0.846, 0.6546], ["O", 0.7613, 0.3291, 0.8433], ["O", 0.5976, 0.9759, 0.8781], ["Al", 0.1358, 0.4459, 0.9397], ["O", 0.7563, 0.2324, 0.9071], ["Al", 0.7321, 0.1647, 0.7446], ["O", 0.4109, 0.1569, 0.7492], ["O", 0.335, 0.9175, 0.7655], ["O", 0.3885, 0.0507, 0.9137], ["O", 0.753, 0.8324, 0.863], ["Al", 0.7264, 0.7209, 0.6759], ["Al", 0.4881, 0.3344, 0.7411], ["O", 0.673, 0.4357, 0.7452], ["O", 0.4562, 0.3419, 0.7029], ["Al", 0.7474, 0.534, 0.779], ["O", 0.8232, 0.15, 0.9607], ["Al", 0.6021, 0.5444, 0.8921], ["N", 0.663, 0.3265, 0.6558], ["Si", 0.1217, 0.0159, 0.8803], ["O", 0.2762, 0.6418, 0.661], ["Al", 0.6861, 0.1768, 0.8683], ["O", 0.8616, 0.1751, 0.8611], ["O", 0.814, 0.0022, 0.9122], ["Al", 0.1896, 0.1802, 0.9425], ["O", 0.0819, 0.2155, 0.8098], ["O", 0.1071, 0.8517, 0.7283], ["O", 0.511, 0.1247, 0.812], ["O", 0.9215, 0.9375, 0.7436], ["O", 0.0667, 0.4786, 0.8157], ["Al", 0.93, 0.4988, 0.8342], ["O", 0.8531, 0.4608, 0.7963], ["O", 0.9706, 0.0323, 0.652], ["O", 0.7799, 0.6292, 0.6514], ["N", 0.2058, 0.1442, 0.9057], ["Al", 0.338, 0.9936, 0.6674], ["O", 0.9772, 0.4388, 0.9572], ["N", 0.9649, 0.701, 0.8335], ["O", 0.9287, 0.4674, 0.7436], ["Al", 0.8032, 0.7354, 0.8442], ["Al", 0.667, 0.8665, 0.889], ["O", 0.1759, 0.3271, 0.9584], ["Si", 0.0101, 0.9132, 0.7149], ["O", 0.1089, 0.9527, 0.793], ["Al", 0.6728, 0.1659, 0.6742], ["O", 0.2785, 0.8128, 0.8659], ["Al", 0.1656, 0.1336, 0.7918], ["N", 0.7443, 0.8248, 0.9641], ["Al", 0.2706, 0.6164, 0.7009], ["Al", 0.0165, 0.1867, 0.846], ["O", 0.8822, 0.8189, 0.6948], ["Al", 0.53, 0.3559, 0.9458], ["Al", 0.6788, 0.2981, 0.8081], ["O", 0.4282, 0.3038, 0.8559], ["O", 0.2795, 0.4646, 0.7105], ["Al", 0.2407, 0.3778, 0.7467], ["O", 0.3862, 0.7527, 0.7235], ["O", 0.0198, 0.048, 0.8607], ["O", 0.9771, 0.5331, 0.6515], ["O", 0.5041, 0.3636, 0.9085], ["O", 0.1222, 0.6362, 0.7049], ["O", 0.5025, 0.0233, 0.9623], ["O", 0.6532, 0.645, 0.7732], ["Al", 0.8768, 0.1714, 0.8989], ["O", 0.2231, 0.8732, 0.9587], ["O", 0.5789, 0.6424, 0.6974], ["Al", 0.4979, 0.4328, 0.8303], ["O", 0.4728, 0.4522, 0.6539], ["O", 0.3481, 0.1538, 0.6543], ["O", 0.6717, 0.3286, 0.9593], ["O", 0.8831, 0.1792, 0.7573], ["O", 0.7356, 0.6035, 0.918], ["O", 0.0255, 0.5504, 0.8695], ["Al", 0.1093, 0.4564, 0.8807], ["Al", 0.0933, 0.1527, 0.6765], ["N", 0.9158, 0.6997, 0.7685], ["O", 0.6114, 0.4203, 0.8039], ["Al", 0.2885, 0.9886, 0.7354], ["O", 0.9502, 0.124, 0.7004], ["O", 0.3308, 0.2101, 0.8048], ["O", 0.3576, 0.2225, 0.9611], ["O", 0.577, 0.0027, 0.7486], ["O", 0.8034, 0.1548, 0.6523], ["O", 0.5543, 0.5139, 0.9627], ["O", 0.3859, 0.4881, 0.8136], ["O", 0.8395, 0.5455, 0.7021], ["O", 0.4334, 0.7096, 0.7798], ["O", 0.4144, 0.4324, 0.7557], ["Al", 0.8112, 0.0184, 0.6724], ["Al", 0.0996, 0.746, 0.8664], ["Si", 0.3696, 0.9473, 0.9406], ["Al", 0.188, 0.4111, 0.8141], ["N", 0.72, 0.2533, 0.7109], ["Al", 0.475, 0.5823, 0.7808], ["Al", 0.4223, 0.9502, 0.883], ["O", 0.0506, 0.8492, 0.8874], ["O", 0.0244, 0.0507, 0.9601], ["Al", 0.4954, 0.0801, 0.774], ["O", 0.6593, 0.9972, 0.693], ["O", 0.1481, 0.3678, 0.8539], ["O", 0.025, 0.3237, 0.9101]]}, "definitions": "The barrier for holes is the channel's valence edge less the insulator's, and that for electrons is the insulator's conduction edge less the channel's. By our own rule, the glass's valence edge passes over one filled level for every 20 anions, which in oxides usually puts it 0.2 to 0.7 eV under the highest, and with nitrogen can put it further. Its conduction edge passes over up to as many empty levels that are spread over fewer than ten atoms.", "run_times": ["r²SCAN and HSE06 on the channel's crystal (4 atoms): 11 s on 16 vCPUs (Intel Xeon).", "melt, quench and vibrations of the glass with PET-MAD, 6 runs (124 atoms): 2,139 to 3,249 s each on 4 vCPUs (AMD EPYC).", "r²SCAN relaxation of the glass in the DFT code, 6 runs (124 atoms): 115 to 525 s each on 16 vCPUs (AMD EPYC, Intel Xeon).", "levels of the glass in the DFT code, once with HSE06 and twice with dielectric-dependent PBE0, 6 runs (124 atoms): 134 to 297 s each on 16 vCPUs (AMD EPYC).", "melt and quench of the insulator on the channel with PET-MAD, 10 runs (303 atoms): 1,442 to 3,400 s each on 16 vCPUs (AMD EPYC).", "r²SCAN relaxation of the stack in the DFT code, 10 runs (393 atoms): 274 to 1,397 s each on 16 vCPUs (AMD EPYC, Intel Xeon)."]}